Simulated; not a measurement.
{"formula": "Li4(BH4)(NH2)3", "space_group": "I2_13", "property": "lattice thermal conductivity", "of": {"temperature_K": 300}, "method": {"name": "the phonons' Boltzmann equation with three-phonon, four-phonon and isotope scattering, and wave-like tunnelling between branches, on forces from r²SCAN", "program": "The DFT code, phono3py 4.13 and FourPhonon 1.3, with our own scripts for the force constants", "known_error": "In our tests near 300 K, some in PBEsol, crystals that were too anharmonic for this method or had imaginary modes came out at 0.3 to 4 times the measured value."}, "notes": ["An element's sites are numbered in the order in which the structure lists them.", "Wavevectors q are in the reciprocal axes of the conventional cell.", "The remaining notes are on the crystal's structure and ground state.", "The gap in r²SCAN is typically 20 to 30% too narrow, by our tests."], "caution": "Some of these results are doubtful; see the notes after them.", "values": {"conductivity_W_per_m_K": null}, "structure": {"cell": {"a": 10.472}, "sites": [["Li", "8a", 0.267, 0.267, 0.267], ["Li", "12b", 0.7304, 0, 0.25], ["Li", "12b", 0.9676, 0, 0.25], ["B", "8a", 0.1385, 0.1385, 0.1385], ["N", "24c", 0.1104, 0.3675, 0.8475], ["H", "8a", 0.0713, 0.0713, 0.0713], ["H", "24c", 0.0547, 0.4468, 0.8568], ["H", "24c", 0.0721, 0.3346, 0.3689], ["H", "24c", 0.1056, 0.1324, 0.2501]], "relaxed_in": "r²SCAN", "starting_structure": "a measured one from the Crystallography Open Database"}, "ground_state": {"method": "r²SCAN", "program": "dft", "energy_above_hull_meV_per_atom": 5, "magnetic_order": "none"}, "notes_on_the_results": {"notes": ["The conductivity isn't settled, since the calculation gives its phonons a mean width of 76.6% of their frequencies, counting none as over 100%, which is too wide for the method, whose limit is 8%. That width may be the method's error, since the crystal has stiff bonds, with phonons up to 3493 cm⁻¹, and where such bonds swing, as in a molecular ion, this method can overstate four-phonon scattering. Without four-phonon scattering, whose calculated rates are unsure once they are so high, the mean width would be 5.1%. The fitted force constants give no imaginary phonon.", "The mesh of phonons is too coarse for it. The solution itself came to 1.93 W/(m K), as a mean over directions. That and the figures below may be far off, and count as no values. In our tests, crystals that were too anharmonic mostly came out at 0.4 to 0.9 times their measured conductivities, but CuI at 4 times. The force constants were fitted to the forces in 24 randomly displaced supercells, with Born charges found by perturbation theory with r²SCAN.", "The heat capacity is 2.69 MJ/(m³ K). In displacements as large as classical thermal motion's, the cubic forces are 22% of the harmonic ones. The strongest bonds set that figure, which says little of a loosely held atom. Over all the modes, most of which carry little heat, the phonons' widths are on average 76.6% of their frequencies, and would be 5.1% without four-phonon scattering. Four-phonon collisions make 64% of the scattering of those that carry the heat.", "Half of the heat is carried by phonons below 47 cm⁻¹, and nine tenths below 83, in a spectrum that reaches 3493 and whose widest gap runs from 2448 to 3415. Half is carried by free paths of over 3.6 nm, in modes that hold 0.21% of the heat capacity. Half is carried by phonons that are faster than 3.5 km/s, and half by those that live longer than 1.0 ps. These medians follow whichever modes still carry the heat, so more scattering can raise them.", "By frequency, 38% of the heat is carried below 40 cm⁻¹, and from there, in steps of 20 cm⁻¹, the shares are 30, 21, 5 and 2%, with 4% above 120. By branch, counted from the lowest at each wavevector, the first 6 carry 27, 51, 13, 1, 1 and 1%, and the other 210 together 5%.", "These are the 8 modes with the largest shares of the heat on this mesh of 125 wavevectors, each with its number of equivalent wavevectors, its frequency, speed and lifetime, and their joint share: branch 2 at q = (1/5, 1/5, 0), ×12, 34 cm⁻¹, 3.8 km/s, 3.4 ps, 31.7%; branch 1 at q = (2/5, 0, 0), ×6, 47 cm⁻¹, 3.5 km/s, 2.7 ps, 9.3%; branch 3 at q = (1/5, 1/5, 0), ×12, 56 cm⁻¹, 5.8 km/s, 0.29 ps, 6.5%; branch 1 at q = (1/5, 1/5, 0), ×12, 26 cm⁻¹, 2.8 km/s, 1.2 ps, 6.4%; branch 2 at q = (2/5, 0, 0), ×6, 48 cm⁻¹, 3.5 km/s, 1.6 ps, 5.3%; branch 3 at q = (2/5, 0, 0), ×6, 70 cm⁻¹, 4.4 km/s, 0.92 ps, 5.0%; branch 2 at q = (2/5, 1/5, 1/5), ×24, 52 cm⁻¹, 3.1 km/s, 0.44 ps, 4.0%; branch 2 at q = (2/5, 2/5, 0), ×12, 67 cm⁻¹, 3.4 km/s, 0.68 ps, 3.7%. The modes nearest Γ also stand for the longer waves that the mesh misses, so their shares, and those of the lowest frequencies, depend on the mesh. The four-phonon rates are sampled at random, so the lifetime and share of a mode that is scattered mostly that way can be far off.", "It would be 30% higher without four-phonon scattering, 1% higher with one isotope of each element, and the same by relaxation times. Tunnelling between modes gives 90% of it, or 1.7 W/(m K), which is left out of the shares of the heat above. Our own correction for the longest sound waves, which phono3py's mesh samples poorly, gives 2% of the conductivity. In grains of 100 nm, whose walls scatter every phonon, it is 1.91 W/(m K), or 99% as much. That includes 1.7 W/(m K) of tunnelling, which was calculated again with the walls' scattering added to the modes' widths. Of the heat in those grains, tunnelling aside, half is carried below 48 cm⁻¹ and nine tenths below 84, and the lowest three branches carry 91%. Tunnelling isn't calculated again for the mean values without four-phonon scattering and with one isotope of each element, but is held at 1.7 W/(m K).", "By the fitted force constants, the lowest optical mode at Γ is 101 cm⁻¹, with 43% of its kinetic energy on N, 37% on Li (21% on Li3 and 15% on Li2) and 16% on H; and the lowest mode of the waves that double the cell, at N, is 55 cm⁻¹, moving the atoms mostly across the wavevector, with 50% of its kinetic energy on N, 31% on Li (14% on Li2) and 12% on H. A mode can be low because its atoms are heavy, so these shares needn't show which atom is held most loosely.", "At 300 K its phonons are strongly damped. Heat then also shifts their frequencies, which is left out, and can change the value by a third or more. The widths and the four-phonon share may be too high, and the conductivity too low, since the crystal has stiff bonds, with phonons up to 3493 cm⁻¹, and where such bonds swing, as in a molecular ion, this method can overstate four-phonon scattering. Hydrogen's zero-point motion is large, and its effect on the force constants is left out. In our test, r²SCAN gave LiH 1.5 times its measured conductivity, and NaH 3 times a pressed pellet's.", "A separate calculation of its harmonic spectrum, by frozen waves, found no imaginary mode at its own wavevectors.", "The remaining notes are on the crystal's structure and ground state.", "Its volume ends 6% smaller than in the measured structure from which it began, which is beyond the usual error."]}, "run_times": {"this_property": ["Drawing of randomly displaced supercells: 6 s on 4 vCPUs (AMD EPYC).", "r²SCAN single point, 28 runs: from 9 s (360 atoms, 1 k-point) to 28 s (360 atoms, 4 k-points) on 16 vCPUs (AMD EPYC), summing to 7.1 min.", "r²SCAN DFPT permittivity and Born charges with their ground state (72 atoms, 3×3×3 k-mesh, further k-points of its own for the field's response): 27 s on 16 vCPUs (AMD EPYC).", "phono3py and FourPhonon, phonon Boltzmann transport with three-phonon scattering and randomly sampled four-phonon processes, after a fit of force constants to given forces (72 atoms, 125 three-phonon q-points): 12 min on 32 vCPUs (AMD EPYC).", "Together these used 8.2 vCPU-hours."]}}